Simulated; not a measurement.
{"formula": "Sc8MgHf2", "space_group": "C2/m", "property": "magnetic ground state among collinear orders", "method": {"name": "r²SCAN", "program": "dft", "known_error": "On metals with no moment on V to Ni or in an f shell in our tests, it told rightly whether a magnet has a net moment or is an antiferromagnet in 4 of 7, gave moments to 7 of 18 that have no magnetic order, and made weak magnets' moments several times too large. Its competing phases and elements may have used any of our builds. Put on one zero, their energies agreed within 0.13 meV per atom in nine of ten, but about one magnetic run in fifty ended in another state."}, "notes": ["The moments are spins alone, and a site's is that within a sphere whose radius is about 0.4 of its atom's shortest bond.", "A label such as Sc1 counts that element's sites, in the structure's order.", "The values with spin–orbit coupling rest on a further run, with no atom moved and the spins started along c. All the others leave it out.", "r²SCAN can give a metal moments that are too large, or that the real one lacks, and can choose the wrong order."], "caution": "Some of these results are doubtful; see the notes after them.", "structure": {"cell": {"a": 16.768, "b": 4.511, "c": 7.313, "beta": 105.39}, "sites": [["Sc", "4i", 0.0971, 0, 0.4545], ["Sc", "4i", 0.1846, 0, 0.9098], ["Sc", "4i", 0.3575, 0, 0.8074], ["Sc", "4i", 0.4526, 0, 0.2803], ["Mg", "2a", 0, 0, 0], ["Hf", "4i", 0.2742, 0, 0.3729]], "relaxed_in": "r²SCAN", "starting_structure": "a calculated one from the Alexandria database"}, "values": {"magnetic_order": "antiferromagnetic", "kind_of_order_is_decided_in_this_method": true, "net_moment_μB_per_formula_unit": 0.0, "site_moments_μB": {"Sc1": [0.04, -0.04], "Sc2": [0.15, -0.15], "Sc3": [0.09, -0.09], "Sc4": [0.55, -0.55]}, "with_spin_orbit": {"sizes_of_spin_moments_μB": {"Sc": {"from": 0.04, "to": 0.55}}}, "without_it_on_the_same_k_points": {"sizes_of_spin_moments_μB": {"Sc": {"from": 0.04, "to": 0.55}}}, "list_of_orders": [{"order": "spins opposed in half of the Sc2–Sc2 pairs at 3.20 Å, all of the Sc4–Sc4 pairs at 4.59 Å and all at 4.72 Å", "energy_meV_per_magnetic_atom": -4.3}, {"order": "parallel spins", "energy_meV_per_magnetic_atom": 0}, {"order": "spins opposed in none of the Sc4–Sc4 pairs at 4.59 Å and all at 4.72 Å", "energy_meV_per_magnetic_atom": 10.5}]}, "ground_state": {"method": "r²SCAN", "program": "dft", "energy_above_hull_meV_per_atom": 70}, "notes_on_the_results": {"notes": ["By their coarse meshes of k-points, the list's energies can be several meV off.", "Spins are parallel out to 3.19 Å, and opposed in all of the Sc4–Sc4 pairs at 4.51 Å and in all at 4.77 Å. The spins form (111) layers 1.7 to 1.9 Å apart, two up and two down.", "This is the lowest state found from 40 collinear starts. The list's distances and energies, per magnetic atom, are from rougher runs with fewer k-points, on the structure relaxed from parallel spins. The order that ends lowest has all of Sc4–Sc4 at 4.59 Å and all at 4.72 Å opposed. With the two compared states relaxed and with the full k-points, this state lies 14.2 meV per magnetic atom below parallel spins. The list leaves out further states, from +11.2 up. The atoms that count as magnetic here are 1/4 of the Sc."]}}